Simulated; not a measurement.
{"formula": "Pb2BiFeO6", "space_group": "C2/m", "property": "refractive index and optical absorption", "method": {"name": "r²SCAN+U by independent particles, moved to HSE06's gap, without excitons, local fields, phonons or spin–orbit coupling", "program": "dft", "known_error": "We have no test on magnets, and in our tests on 54 other crystals with direct gaps over 1.2 eV, it missed the refractive index measured below the gap by 3% on average."}, "notes": ["In a magnet one shift for all transitions is crude, and those within an ion's own shell, which colour many such crystals, are missing. If p, d or f levels of Pb and Bi form a band edge, spin–orbit coupling mixes them, which can brighten a weak or forbidden transition, though not one that parity forbids, and can shrink the spread between polarisations.", "The onsets share the error of HSE06's gap. In our tests on 44 magnetic insulators of 3d metals, HSE06 missed the measured gap, mostly an edge of absorption, by 0.7 eV on average, and was usually too wide.", "The remaining notes are on the crystal's structure and ground state.", "In our tests on oxides, the gap in r²SCAN with a U missed measured ones by 0.5 eV on average, and was about as often too wide as too narrow.", "r²SCAN+U can choose the wrong magnetic order, or give one to a crystal that really has none."], "caution": "Some of these results are doubtful; see the notes after them.", "structure": {"cell": {"a": 9.884, "b": 5.762, "c": 5.838, "beta": 125.58}, "sites": [["Pb", "4i", 0.248, 0, 0.7291], ["Bi", "2a", 0, 0, 0], ["Fe", "2d", 0, 0.5, 0.5], ["O", "4i", 0.2571, 0, 0.1906], ["O", "8j", 0.0436, 0.2543, 0.2998]], "relaxed_in": "r²SCAN+U (U = 2.5 eV on Fe)", "starting_structure": "a calculated one from the Alexandria database"}, "values": {"refractive_index_at_long_wavelengths": 2.62, "electronic_permittivity": 6.87, "refractive_index_at_589_nm": 2.94, "refractive_index_at_589_nm_by_polarisation": {"along b": 2.83, "at 21° from c": 2.92, "at 57° from a": 3.07}, "birefringence_at_long_wavelengths": 0.119, "birefringence_at_589_nm": 0.247, "abbe_number": null, "onset_of_direct_absorption_at_1_per_μm_eV": 2.17, "onset_above_band_gap_eV": 0.28, "onset_of_direct_absorption_at_10_per_μm_eV": 2.62, "direct_absorption_at_589_nm_per_μm": 0.82, "efficiency_of_an_ideal_solar_cell_0.5_μm_thick_by_direct_absorption_percent": 17.0}, "ground_state": {"method": "r²SCAN+U", "program": "dft", "energy_above_hull_meV_per_atom": 90, "magnetic_order": "antiferromagnetic"}, "notes_on_the_results": {"notes": ["Every transition is moved up by 0.77 eV, which makes the least direct gap 2.01 eV, as in HSE06. The band gap in HSE06 is 1.90 eV, and without phonons nothing is absorbed between the two.", "The transition across r²SCAN+U's least direct gap is weak: its Kane energy 2|p|²/m is 0.26 eV, as a mean over polarisations. No transition at that point up to 3.0 eV higher has a mean Kane energy of 1 eV.", "Some polarisation reaches 1 per μm at 2.03 eV, and at 2.37 eV all of them do, a spread of 0.34 eV. The first polarisation lies at 57° from a and the last along b, 90° apart.", "Up to 9 eV, the mean ε₂, smoothed by 0.1 eV, has peaks of 6.4 at 3.6 eV and 10 at 7.3 eV.", "Light of 589 nm lies above the direct gap, so the index there is the real part of a complex one, which we haven't tested and which can change fast with the wavelength. The mean index rises by 0.4410 from 656 to 486 nm, for an Abbe number of 4.4, which doesn't count, since the crystal absorbs at or near those wavelengths.", "Sunlight (AM1.5G) offers 17.1 mA/cm² above the band gap of 1.90 eV, of which a film 500 nm thick on a mirror, with no reflection at its front, absorbs 11.6 by direct transitions. With only the radiative loss of a perfect absorber with that gap, a film's efficiency would be 17.0%.", "The remaining notes are on the crystal's structure and ground state.", "The crystal's relaxation began in space group P2_1/c with 20 atoms in the primitive cell, and ended within 0.03 Å of the higher symmetry of space group C2/m."]}, "run_times": {"this_property": ["HSE06 single point with band energies (20 atoms, 36 k-points, bands at 8 k-points, spin-polarised): 2.1 min on 16 vCPUs (Intel Xeon).", "r²SCAN+U single point with independent-particle optics (20 atoms, 150 k-points, 75-point k-mesh for the optics, 164 bands, k·p interpolation between the k-points, spin-polarised): 2.3 min on 16 vCPUs (Intel Xeon).", "r²SCAN+U single point with independent-particle optics (20 atoms, 150 k-points, 1 k-point for the optics, 36 empty bands, spin-polarised): 97 s on 16 vCPUs (Intel Xeon).", "Together these used 96 vCPU-minutes."]}}